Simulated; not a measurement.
{"formula": "YNiAl3", "space_group": "Pnma", "property": "surface energy and work function", "of": {"face": "(1 0 1)", "termination": "Al, with Al at 0.14 Å and Y at 0.63 Å beneath it as cut"}, "method": {"name": "r²SCAN on a slab", "program": "dft", "known_error": "In our r²SCAN tests, work functions were 0.2 eV too low on average and up to 0.7 (37 faces of 16 crystals), and five elements' mean surface energies within 21% of measurement; compounds' are untested."}, "notes": ["The slab has no spin, so any moment that Ni would take up at the face is left out.", "The surface stress is rough: in our test on one face of a metal, it went from 0.8 to 1.9 N/m with the mesh and the thickness.", "The cut breaks 22.3 Y–Al (3.06 to 3.63 Å), 11.1 Al–Al (2.86 to 2.88 Å), 7.4 Y–Y (3.64 Å) and 3.7 Ni–Al (2.39 Å) bonds per nm², for the two new faces together.", "The slab is bare and stoichiometric. A learned potential (PET-OMat) chose its cut and starting positions, from which r²SCAN relaxed it. A reconstruction may have been missed, and no other thickness was tried."], "structure": {"cell": {"a": 8.12, "b": 4.03, "c": 10.603}, "sites": [["Y", "4c", 0.186, 0.25, 0.0084], ["Ni", "4c", 0.1067, 0.25, 0.3572], ["Al", "4c", 0.0543, 0.25, 0.5833], ["Al", "4c", 0.3563, 0.25, 0.7229], ["Al", "4c", 0.3847, 0.25, 0.2836]], "relaxed_in": "r²SCAN", "starting_structure": "a calculated one from the Materials Project", "slab": {"atoms": 40, "thickness_A": 12.9, "surface_cell": {"a": 4.03, "b": 13.36, "gamma": 90.0}}}, "values": {"surface_energy_J_per_m2": 1.52, "work_function_eV": 3.77, "tensile_surface_stress_averaged_over_directions_N_per_m": 1.4, "outer_atoms_move_out_from_slab_middle_A": {"Al": -0.14}}, "ground_state": {"method": "r²SCAN", "program": "dft", "energy_above_hull_meV_per_atom": 0, "magnetic_order": "none"}, "run_times": {"this_property": ["The learned potential PET-OMat, first guess at the structure, which DFT may not use (20 atoms): 9 s on 4 vCPUs (AMD EPYC).", "The learned potential PET-OMat, screening and relaxations of candidate slabs, 3 runs (at most 112 atoms): from 31 s (1 face) to 2.0 min (14 faces) on 16 vCPUs (Intel Xeon), summing to 3.2 min.", "r²SCAN relaxation in a fixed cell, 4 runs (cell with vacuum): from 65 s (20 atoms, 45 k-points, 5 steps) to 5.0 min (40 atoms, 36 k-points, 5 steps) on 16 vCPUs (AMD EPYC), summing to 13 min.", "r²SCAN single point, 7 runs: from 23 s (20 atoms, 98 k-points, cell with vacuum) to 2.2 min (40 atoms, 84 k-points, cell with vacuum) on 16 vCPUs, summing to 6.6 min.", "Together these used 6.2 vCPU-hours.", "These runs were for 4 cuts of its faces together."]}}